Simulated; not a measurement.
{"formula": "Tl2TiW3O12", "space_group": "R-3m", "property": "electric field gradients and quadrupole couplings", "method": {"name": "r²SCAN", "program": "dft", "known_error": "In our tests on 74 crystals, 83 quadrupole couplings of various elements lay typically 10% from the measured ones, and within 25% four times in five, though small ones can be far off."}, "notes": ["The gradients are for atoms at rest. Vzz is the tensor's principal value of largest size. A coupling is the size of eQVzz/h, for the isotope's tabulated quadrupole moment Q (Stone, IAEA, INDC(NDS)-0833, 2021). A site's number counts its element's sites in the structure's order.", "Spin–orbit coupling is left out, which can move the gradients at and beside Tl and W. In our tests it moved some heavy elements' by next to nothing, and Bi's in Bi₂Se₃ by over half.", "We haven't compared a gradient at Tl and W with measurement, so the known error doesn't cover it.", "The remaining notes are on the crystal's structure and ground state.", "The gap in r²SCAN is typically 20 to 30% too narrow, by our tests.", "With spin–orbit coupling a gap in r²SCAN is usually too narrow, so it needn't be nearer the real one than the gap without."], "caution": "Some of these results are doubtful; see the notes after them.", "structure": {"cell": {"a": 7.262, "c": 17.625}, "sites": [["Tl", "6c", 0, 0, 0.3502], ["Ti", "3a", 0, 0, 0], ["W", "9d", 0.5, 0, 0.5], ["O", "18h", 0.1227, 0.8773, 0.1884], ["O", "18h", 0.1255, 0.8745, 0.9356]], "relaxed_in": "r²SCAN", "starting_structure": "a calculated one from the Alexandria database"}, "values": {"sites": {"Tl": {"Vzz_1e21_V_per_m2": 0.23, "asymmetry": 0.0}, "Ti": {"Vzz_1e21_V_per_m2": -0.75, "asymmetry": 0.0, "Vzz_axis": "along c", "isotope": "49Ti", "quadrupole_coupling_size_MHz": 4.47, "highest_NQR_line_MHz": 0.959}, "W": {"Vzz_1e21_V_per_m2": -25.3, "asymmetry": 0.41}, "O1": {"Vzz_1e21_V_per_m2": -3.13, "asymmetry": 0.82, "isotope": "17O", "quadrupole_coupling_size_MHz": 1.94, "highest_NQR_line_MHz": 0.527}, "O2": {"Vzz_1e21_V_per_m2": 0.99, "asymmetry": 0.16, "isotope": "17O", "quadrupole_coupling_size_MHz": 0.612, "highest_NQR_line_MHz": 0.183}}}, "ground_state": {"method": "r²SCAN", "program": "dft", "energy_above_hull_meV_per_atom": 26, "magnetic_order": "none"}, "notes_on_the_results": {"notes": ["Where the asymmetry is near 1, Vzz's sign and axis say little.", "The remaining notes are on the crystal's structure and ground state.", "The crystal lies 26 meV per atom above another structure of this formula, one built by analogy with a form of Tl₂TiTe₃O₁₂, in space group C2."]}, "run_times": {"this_property": ["r²SCAN single point with electric field gradients (18 atoms, 5×5×5 k-mesh): 18 s on 4 vCPUs (Intel Xeon)."]}}